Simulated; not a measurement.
{"formula": "CuMnO2", "space_group": "C2/m", "property": "magnetic ground state among collinear orders", "method": {"name": "r²SCAN+U (U = 1.7 eV on Mn)", "program": "dft", "known_error": "On oxides and halides with a U in our tests, it told rightly whether a magnet has a net moment or is an antiferromagnet in 158 of 184, missed measured ordered moments by 0.3 μB on average, and gave an order to 10 of 11 that really have none."}, "notes": ["The moments are spins alone, and a site's is that within a sphere whose radius is about 0.4 of its atom's shortest bond.", "In our tests on oxides, the gap in r²SCAN with a U missed measured ones by 0.5 eV on average, and was about as often too wide as too narrow."], "caution": "Some of these results are doubtful; see the notes after them.", "values": {"magnetic_order": "antiferromagnetic", "kind_of_order_is_decided_in_this_method": true, "net_moment_μB_per_formula_unit": 0.0, "site_moments_μB": {"Mn": [3.39, -3.39], "O": [0.04, -0.04]}, "list_of_orders": [{"order": "the ground state's order (spins opposed in all of the Mn–Mn pairs at 2.91 Å, all at 5.62 Å and none at 5.86 Å)", "energy_meV_per_magnetic_atom": -24}, {"order": "spins opposed in all of the Mn–Mn pairs at 2.91 Å, all at 5.62 Å and half at 5.86 Å", "energy_meV_per_magnetic_atom": -24}, {"order": "spins opposed in all of the Mn–Mn pairs at 2.91 Å, all at 5.62 Å and all at 5.86 Å", "energy_meV_per_magnetic_atom": -24}, {"order": "spins opposed in all of the Mn–Mn pairs at 2.91 Å, none at 5.62 Å and none at 5.86 Å", "energy_meV_per_magnetic_atom": -22}, {"order": "parallel spins", "energy_meV_per_magnetic_atom": 0}]}, "structure": {"cell": {"a": 5.618, "b": 2.895, "c": 5.869, "beta": 103.96}, "sites": [["Cu", "2a", 0, 0, 0], ["Mn", "2d", 0, 0.5, 0.5], ["O", "4i", 0.0938, 0, 0.3197]], "relaxed_in": "r²SCAN+U (U = 1.7 eV on Mn)", "starting_structure": "a calculated one from the Materials Project"}, "measured": ["The measured magnetic order of its Mn atoms is antiferromagnetic, in a triclinic distortion of the structure, at 1.5 K, by polarised neutron scattering, on a powder (Kimber et al., arXiv:2006.06273, 2020).", "The measured ordered moment of its Mn atoms is about 3.03 μB, at 4 K, by neutron diffraction, on a powder (Garlea et al., arXiv:1103.6003, 2011).", "A real order can be non-collinear, or repeat over a longer distance than any of the few arrangements that are calculated.", "An ordered moment that is measured by neutrons includes the orbital part, and in an antiferromagnet is lowered by zero-point fluctuations of the spins, while a calculated one is the spin within a sphere."], "ground_state": {"method": "r²SCAN+U", "program": "dft", "energy_above_hull_meV_per_atom": 0}, "notes_on_the_results": {"notes": ["By their coarse meshes of k-points, the list's energies can be several meV off.", "Spins are opposed in all of the Mn–Mn pairs at 2.89 Å and in half at 3.16 Å. The spins form alternating (110) layers, 2.6 Å apart.", "This is the lowest state found from 11 collinear starts. The list's distances and energies, per Mn, are from rougher runs with fewer k-points, on the structure relaxed from parallel spins. With the two compared states relaxed and with the full k-points, this state lies 26 meV per Mn below parallel spins. The list leaves out further states, from −21 up.", "In its magnetic order, a distortion strains the crystal by up to 0.3%, which is averaged out in the structure that is given.", "The electrons with a U may settle in several states, and this is the lowest that a search found in this cell."]}}